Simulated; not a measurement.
{"formula": "C14H18Cl2N2Pd", "space_group": "P-1", "property": "relaxed structure and formation energy", "method": {"name": "r²SCAN+rVV10", "program": "dft", "known_error": "On molecular and organic crystals with hydrogen in our tests, none with a Hubbard U, it put 14 formation energies 0.1 eV per atom below their measured enthalpies, and made volumes 5% too small, on average. Its competing phases and elements may have used any of our builds. Put on one zero, their energies agreed within 0.13 meV per atom in nine of ten, but about one magnetic run in fifty ended in another state."}, "notes": ["The hull is built from a list of measured and predicted phases of these elements, in the same method. Most of those were relaxed by a learned potential and then loosely by DFT, which in a few left the potential's cell as it was.", "In our tests the cohesive energies of 22 transition metals missed by 0.4 eV per atom on average, and a compound carries its elements' errors in proportion.", "The formation energy leaves out zero-point energy, which matters with so much hydrogen.", "The cohesive energy is relative to free atoms, and not to free molecules.", "An organic compound can lie far above the hull and still keep, since its bonds change only over high barriers.", "The groups are judged by their atoms' distances, and leave out bonds to metals.", "A label such as H1 counts that element's sites, in the structure's order.", "The formation energy is relative to N₂ molecules, H₂ molecules, fcc Pd (ferromagnetic in r²SCAN+rVV10, unlike the real metal; the moments lower that metal by about 10 meV per Pd atom), graphite and Cl₂ molecules.", "Our list of phases has no other structure of this formula, so none was compared.", "In a crystal of molecules, the gap in r²SCAN+rVV10 was typically 35 to 45% narrower than by G₀W₀ in our tests."], "values": {"formation_energy_eV_per_atom": -0.168, "energy_above_hull_meV_per_atom": 148, "cohesive_energy_eV_per_atom": 4.67, "band_gap_eV": 2.69, "gap_is_direct": false, "least_direct_gap_eV": 2.75, "density_g_per_cm3": 1.82, "volume_Å3_per_atom": 9.66, "magnetic_order": "none", "covalent_groups_of_non_metals_per_formula_unit": {"C7H9N": 2}, "dimensions_of_bonding": 0, "is_polar": false, "nearest_neighbours_Å": {"H–C": 1.08, "N–C": 1.35, "N–Pd": 2.04, "Pd–Cl": 2.33}, "neighbours": {"N": "2 C at 1.35 Å (121° apart) and 1 Pd at 2.04 Å", "H1, H2, H3, H4, H5, H6, H7, H8 and H9": "1 C at 1.08 to 1.09 Å", "Pd": "2 N at 2.04 Å (180° apart) and 2 Cl at 2.33 Å [PdN₂Cl₂ square]", "C1 and C4": "3 H at 1.09 Å and 1 C at 1.49 Å", "C2 and C6": "1 N at 1.35 Å and 2 C at 1.39 to 1.49 Å", "C3, C5 and C7": "1 H at 1.08 Å and 2 C at 1.38 to 1.39 Å (C–C–C 119 to 120°)", "Cl": "1 Pd at 2.33 Å"}, "lowest_mixture_of_other_formulas": [{"formula": "CH4", "space_group": "I-43m", "share_of_atoms": 0.338, "formation_energy_eV_per_atom": -0.258, "structure_is_from": "the Materials Project"}, {"formula": "NH4Cl", "space_group": "P-43m", "share_of_atoms": 0.324, "formation_energy_eV_per_atom": -0.706, "structure_is_from": "the Materials Project"}, {"formula": "C", "share_of_atoms": 0.311}, {"formula": "Pd", "share_of_atoms": 0.027}], "energy_above_that_mixture_meV_per_atom": 148}, "measured": ["Measured at an unlisted temperature: a = 7.711 Å, b = 8.081 Å, c = 8.089 Å, α = 117.46°, β = 113.47° and γ = 93.56° (Journal of the American Chemical Society, 2010; COD 4102127). The relaxed volume is 8.6% smaller. In the measured cell, the relaxed fractional coordinates put every atom but H within 0.19 Å of its measured place, and every H within 0.32 Å. A measured place of H is often rough, above all where it was found with X-rays, which hardly see H and put it too near the atom that it is bonded to.", "Measured: volume 10.51 Å³/atom (293 K, diffraction)."], "structure": {"cell": {"a": 7.731, "b": 7.497, "c": 7.791, "alpha": 115.05, "beta": 113.49, "gamma": 94.83}, "sites": [["N", "2i", 0.2747, 0.1101, 0.2592], ["H", "2i", 0.0415, 0.235, 0.4568], ["H", "2i", 0.0711, 0.3825, 0.3383], ["H", "2i", 0.2049, 0.4918, 0.6232], ["H", "2i", 0.1951, 0.6509, 0.2653], ["H", "2i", 0.2519, 0.7127, 0.9971], ["H", "2i", 0.2778, 0.9584, 0.6173], ["H", "2i", 0.2926, 0.8698, 0.8924], ["H", "2i", 0.4643, 0.5076, 0.2256], ["H", "2i", 0.4908, 0.7923, 0.0273], ["Pd", "1a", 0, 0, 0], ["C", "2i", 0.1487, 0.3507, 0.4687], ["C", "2i", 0.3143, 0.2716, 0.45], ["C", "2i", 0.3447, 0.7182, 0.3994], ["C", "2i", 0.3608, 0.8396, 0.0258], ["C", "2i", 0.3894, 0.8877, 0.5945], ["C", "2i", 0.4177, 0.0271, 0.2358], ["C", "2i", 0.4949, 0.6396, 0.3766], ["Cl", "2i", 0.1111, 0.2012, 0.8825]], "relaxed_in": "r²SCAN+rVV10", "before_relaxation": {"source": "a measured one from the Crystallography Open Database", "space_group": "P-1", "cell": {"a": 7.711, "b": 8.081, "c": 8.089, "alpha": 117.46, "beta": 113.47, "gamma": 93.56}, "sites": [["N", "2i", 0.2759, 0.1041, 0.2547], ["H", "2i", 0.0594, 0.2524, 0.447], ["H", "2i", 0.0982, 0.3777, 0.3571], ["H", "2i", 0.2106, 0.4635, 0.6025], ["H", "2i", 0.2131, 0.6777, 0.3012], ["H", "2i", 0.2555, 0.7368, 0.9979], ["H", "2i", 0.2937, 0.9596, 0.6195], ["H", "2i", 0.3078, 0.861, 0.9125], ["H", "2i", 0.4569, 0.5391, 0.2623], ["H", "2i", 0.4703, 0.7896, 0.0302], ["Pd", "1a", 0, 0, 0], ["C", "2i", 0.1577, 0.3468, 0.4643], ["C", "2i", 0.3207, 0.2644, 0.4431], ["C", "2i", 0.3425, 0.734, 0.4128], ["C", "2i", 0.3572, 0.8351, 0.0246], ["C", "2i", 0.3903, 0.9008, 0.6023], ["C", "2i", 0.4166, 0.0189, 0.2323], ["C", "2i", 0.4874, 0.6518, 0.3902], ["Cl", "2i", 0.1109, 0.1948, 0.9012]]}}, "notes_on_the_results": {"notes": ["DFT reaches this structure both by itself and after a learned potential has taken the relaxation's first steps. No distortion of lower symmetry was looked for, except any that an order of spins or orbitals brings, so the crystal may be unstable against one.", "Its volume ends 9% smaller and its cell's b ends 7% shorter than in the measured structure from which it began. The calculation leaves out thermal and zero-point expansion.", "The strongest bonds, judged by their lengths, form separate PdC₁₄N₂H₁₈Cl₂ groups, and the shortest contact between those is H–H at 2.45 Å. Between atoms other than H it is C–C at 3.19 Å.", "No moments survive from a start with parallel spins.", "The band gap is indirect, from the zone-boundary point k = (0.5, 0.5, −0.5) to the zone-boundary point k = (0.5, 0, 0). The least direct gap lies at the zone-boundary point k = (0.5, 0, 0). Here k is in the reciprocal axes of the conventional cell."]}, "run_times": {"relaxation_and_ground_state": ["The learned potential PET-MAD, first guess at the structure, which DFT may not use (37 atoms): 25 s on 4 vCPUs (AMD EPYC).", "r²SCAN+rVV10 single point, 2 runs (37 atoms, 3×3×3 k-mesh, spin-polarised): 8 to 17 s each on 16 vCPUs (AMD EPYC).", "r²SCAN+rVV10 relaxation, 5 runs (37 atoms): from 9 s (3×3×3 k-mesh, 2 steps) to 24 s (3×3×3 k-mesh, 13 steps) on 16 vCPUs (AMD EPYC), summing to 79 s.", "r²SCAN+rVV10 single point with band energies, 2 runs (37 atoms, 3×3×3 k-mesh): 8 s (bands at 21 k-points) and 15 s (bands at 126 k-points) on 16 vCPUs (AMD EPYC).", "Together these used 36 vCPU-minutes."]}}